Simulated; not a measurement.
{"formula": "V2CS", "space_group": "R-3m", "property": "magnetocrystalline anisotropy and orbital moments", "method": {"name": "r²SCAN with spin–orbit coupling, in the projected form, by second variation, summed by tetrahedra", "program": "dft", "known_error": "On 20 ferromagnetic metals in our tests, given their measured structures and orders, it had the measured easy direction for 16 and the anisotropy constant within a factor of two for 10, but another order can reverse its sign. r²SCAN has no unique form for spins that can tilt. On 60 random magnets with small cells, in the DFT code but with smearing, older PAW data and coarser k-meshes, the spin–orbit part in its multicollinear form, which we trust less, differed from the projected form's by a median of 21%, and had the other sign for 6. In the projected form, second variation came within 10% of self-consistent runs for 56 of the 58 of those that had both."}, "notes": ["In the calculated order, spins are opposed in all of the V–V pairs at 2.68 Å and in none at 3.12 Å. The real crystal's pattern can be another.", "The anisotropy is for 0 K, and includes the dipolar energy. We haven't tested the orbital moments against measurements.", "The remaining notes are on the crystal's structure and ground state.", "r²SCAN can give a metal moments that are too large, or that the real one lacks, and can choose the wrong order."], "values": {"anisotropy_constant_MJ_per_m3": -0.098, "anisotropy_energy_meV_per_magnetic_atom": -0.014, "easy_plane_at_right_angles_to": "c", "direction_is_clear_of_the_k_point_error": true, "orbital_moments_μB": {"spins along c": {"V": -0.012}, "spins along a": {"V": -0.016}}}, "structure": {"cell": {"a": 3.116, "c": 16.482}, "sites": [["V", "6c", 0, 0, 0.2729], ["C", "3a", 0, 0, 0], ["S", "3b", 0, 0, 0.5]], "relaxed_in": "r²SCAN", "starting_structure": "a calculated one from the Alexandria database"}, "ground_state": {"method": "r²SCAN", "program": "dft", "energy_above_hull_meV_per_atom": 170, "magnetic_order": "antiferromagnetic"}, "notes_on_the_results": {"notes": ["Spin–orbit coupling is added to the collinear state by second variation. In r²SCAN the spin moments within atomic spheres are V ±0.74 μB.", "The spins lie in the plane at right angles to c. Along c they cost 0.0141 meV per magnetic atom more, so K = −0.098 MJ/m³, to within about 0.006 from the k-points and how they are summed.", "In meV per magnetic atom, the energy along a less that along c is made of −0.0034 from spin–orbit coupling in second variation with smearing, +0.0001 from removing the smearing and −0.0108 from the dipolar fields between the atoms (without a sample's shape). Half the change in each element's spin–orbit energy is V −0.0056, C +0.0000, S +0.0024. That splits what two elements cause together equally between them, and would add up to the first part if second order were exact.", "Orbital moments are means over a site's atoms, projected on orthogonalised (Löwdin) atomic orbitals, in second variation, and positive where parallel to the atom's spin.", "The dipolar part is summed over the spin density of the run without spin–orbit coupling. It leaves out each atom's field on itself, taking an atom to be all the points that lie nearest to it. With touching spheres as the atoms, it would be −0.0096 meV per magnetic atom, in place of −0.0108.", "In its projected form, r²SCAN sees the spin density only along the direction that is being tested, so a tilt of the spins away from that direction has no exchange field.", "The finest k-mesh has 3,456 points. The directions' energies are summed on it by tetrahedra, which have no smearing but converge more slowly with the k-mesh. The density, the spin and orbital moments and the elements' shares have a Gaussian smearing of 0.1 eV. The PAW data and the cutoff, of 429 eV, are the defaults of the DFT code."]}, "run_times": {"this_property": ["r²SCAN single point (8 atoms, 432 k-points, spin-polarised): 7 s on 4 vCPUs (Intel Xeon).", "NumPy and SciPy, dipolar sum over the spin density: 2 s on 4 vCPUs (Intel Xeon).", "r²SCAN single point with force-theorem magnetic anisotropy, continued from the converged state (8 atoms, 432 k-points, 3,456-point k-mesh for the non-self-consistent bands, spin-polarised): 72 s on 4 vCPUs (Intel Xeon).", "Together these used 5.4 vCPU-minutes."]}}